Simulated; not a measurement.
{"formula": "ZrNbP", "space_group": "Pnma", "property": "Bader charges", "method": {"name": "r²SCAN, with Bader's analysis of the density", "program": "our DFT code", "known_error": "In our tests on over 100 crystals, our DFT code's and VASP's mean charges of an element differed by 0.01 e in the median, and by about 0.3 e at most, in perchlorates, where our DFT code's match a calculation with all the electrons."}, "notes": ["A Bader charge is not an oxidation state: in a salt it's usually smaller, and in an alloy it also counts how the atoms share the space.", "Our own script averages the atoms' charges, and gives any maximum of the density on a bond between two like atoms of a non-metal or metalloid to those atoms.", "Electrons between the atoms, as in an electride, count as an atom's unless the density has a maximum there."], "values": {"mean_charges_e": {"Zr": 1.34, "Nb": 0.44, "P": -1.78}, "mean_basin_volumes_Å3": {"Zr": 14.8, "Nb": 16.7, "P": 19.8}}, "structure": {"cell": {"a": 6.893, "b": 3.576, "c": 8.32}, "sites": [["Zr", "4c", 0.0358, 0.25, 0.1686], ["Nb", "4c", 0.1382, 0.25, 0.5597], ["P", "4c", 0.2605, 0.25, 0.858]], "relaxed_in": "r²SCAN", "starting_structure": "a measured one from the Crystallography Open Database"}, "ground_state": {"method": "r²SCAN", "program": "our DFT code", "energy_above_hull_meV_per_atom": 0, "magnetic_order": "none"}, "run_times": {"this_property": ["Our DFT code, r²SCAN single point with Bader charges (12 atoms, 420 k-points): 27 s on 4 vCPUs (AMD EPYC)."]}}